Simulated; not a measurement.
{"formula": "La2AuGe", "space_group": "P2_1/m", "property": "orbital make-up of the electronic states", "method": {"name": "r²SCAN, with Löwdin's projections of the states", "program": "our DFT code", "known_error": "In our tests on 61 crystals, our DFT code and VASP agreed within 0.05 eV on a centre and 1 point on a share nine times in ten, but another choice of orbitals often changes a share by 10 to 60% of itself, and typically moves a centre by 0.1 eV, or by 0.3 for an early metal's d and 0.7 for a metal's p."}, "notes": ["Our DFT code projects the states on free atoms' orbitals, made orthogonal by Löwdin's method, and our own script averages over energy, so counts and shares are approximate.", "A shell's centre is the mean energy of the middle 80% of its filled states, over all its element's atoms, and its marks are the means around their 10% and 90% points. Its count includes its share of the bonds, so a formally empty shell has one too.", "Energies are from the Fermi level, and states are counted down to −12 eV, or −17 for La 5d, Ge 4s and Ge 4p. A shell may have gaps between its marks, so its centre is a mean and needn't be a level. Weight in a distant band can pull a mark far out, and the centre too.", "Densities of states are of both spins, and are converged to about 5%, except beside narrow peaks and in dips. Those at the Fermi level are averaged over about 0.1 eV, so beside a steep edge they take in its tail.", "The rest of the states lies in shells that aren't named, such as most elements' outer s, or in no orbital, as between the atoms. Most metals' empty p shells aren't projected on, so their neighbours' counts and shares take in part of that weight.", "The d shell of La is wide enough to take in part of the neighbours' states, so its weight in the filled states and at the Fermi level can be too high.", "The f shell of La is empty in the free atom, so its count is mixed in from other states, and its weight in the filled states and at the Fermi level depends much on the projection.", "These states are calculated without spin–orbit coupling, which would split Au 5d."], "caution": "The crystal's structure or ground state is in some doubt; see the notes after the results.", "structure": {"cell": {"a": 6.199, "b": 4.525, "c": 8.608, "beta": 112.33}, "sites": [["La", "2e", 0.207, 0.25, 0.4262], ["La", "2e", 0.7033, 0.25, 0.9321], ["Au", "2e", 0.1283, 0.25, 0.7934], ["Ge", "2e", 0.6274, 0.25, 0.2929]], "relaxed_in": "r²SCAN", "starting_structure": "a calculated one from the Alexandria database"}, "values": {"filled_shells": {"La 5d": {"electrons_per_atom": 2.1, "centre_eV": -2.17, "lower_mark_eV": -6.1, "upper_mark_eV": -0.2}, "La 4f": {"electrons_per_atom": 0.2, "centre_eV": -1.77, "lower_mark_eV": -5.2, "upper_mark_eV": -0.2}, "Au 5d": {"electrons_per_atom": 9.5, "centre_eV": -5.08, "lower_mark_eV": -5.3, "upper_mark_eV": -4.7}, "Ge 4s": {"electrons_per_atom": 1.4, "centre_eV": -8.1, "lower_mark_eV": -8.6, "upper_mark_eV": -4.9}, "Ge 4p": {"electrons_per_atom": 3.1, "centre_eV": -1.76, "lower_mark_eV": -4.5, "upper_mark_eV": -0.8}}, "states_at_the_fermi_level_per_eV_per_atom": 0.7, "mean_states_per_eV_per_atom_in_ranges_from_the_fermi_level": {"−1.5 to 0 eV": 0.68, "−0.3 to 0 eV": 0.64, "0 to 0.3 eV": 1.04, "0 to 1.5 eV": 0.93}, "shares_at_the_fermi_level_percent": {"La 5d": 69, "Ge 4p": 9, "La 4f": 6, "Au 5d": 2, "Ge 4s": 1, "the rest": 13}, "states_at_the_fermi_level_per_eV_per_atom_of_its_element": {"La 5d": 0.97, "La 4f": 0.089, "Au 5d": 0.064, "Ge 4s": 0.015, "Ge 4p": 0.26}}, "ground_state": {"method": "r²SCAN", "program": "our DFT code", "energy_above_hull_meV_per_atom": 49, "magnetic_order": "ferromagnetic", "kind_of_order_is_decided_in_this_method": false}, "notes_on_the_results": {"notes": ["Within 1.5 eV of the Fermi level the density of states, per eV and atom and averaged over about 0.1 eV, is highest (1.35) at +0.35 eV. It stays above half of that from −0.03 to +0.88 eV. Within 1.5 eV of the Fermi level it is lowest (0.30) at −0.50 eV.", "The remaining notes are on the crystal's structure and ground state.", "Learned potentials relaxed some other structures of this formula and put them higher, and DFT didn't calculate them, so one may still be lower.", "The magnetic order is undecided, since the lowest states are too close to rank with confidence. DFT often gives a metal weak moments that the real one lacks, so this one's may not be real."]}, "run_times": {"this_property": ["Our DFT code, r²SCAN single point with density of states (8 atoms, 240 k-points, 1,620-point k-mesh for the density of states, spin-polarised): 93 s on 16 vCPUs (AMD EPYC)."]}}